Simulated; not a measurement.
{"molecule": "TiCl(OMe)3", "what": "The cross section and rate for the ionisation of chlorotrimethoxotitanium by electrons, with its polarisability, in the gas", "formula": "C3H9ClO3Ti", "ligands": {"OMe": "methoxo"}, "about": "Each species is calculated as one molecule in vacuum, in its lowest form found. Molecules are chosen to fill series, and some have never been made.", "series": ["The ions of MCl(OMe)3, in the gas", "The ions of Ti(OMe)3X, in the gas", "The ions of TiClX3, in the gas", "The ions of TiCl₄₋ₙ(OMe)ₙ, in the gas", "The ions of TiCl(OMe)ₙ, in the gas"], "method": {"structure": "The lowest form found of the neutral, a singlet, from starts that the learned potential OrbMol-v2 proposed. It was relaxed in ωB97X-D3(BJ), in PySCF.", "cross_section": "The binary-encounter-Bethe (BEB) model of Kim and Rudd (Phys. Rev. A 50, 3954), a formula with no fitted constant, on the binding and kinetic energies of Hartree–Fock orbitals from PySCF 2.15.1. Those are in def2-TZVP. The level with the largest share (86%) of the orbital that ωB97X-D3(BJ)'s ion lacks is moved to ωB97M-V's vertical ionisation energy, as is any that lies above that, and the others keep Hartree–Fock's energies, which are often too deep. The rates depend strongly on those levels, so they're rougher than the peak. It's the total over all the ions that a collision gives, but leaves out excitation followed by autoionisation. Orbitals of like energies are listed together. Atoms beyond Ne have that basis uncontracted, and SBKJC core potentials, after Huo and Kim (Chem. Phys. Lett. 319, 576). Ionisation from those cores is left out.", "on_G₀W₀'s_levels": "The same sum, on ωB97X-D3(BJ)'s orbitals in that basis, with their binding energies from PySCF's G₀W₀ (density-fitted, by analytic continuation), and with no level moved. Each estimates a band of the photoelectron spectrum, without spin–orbit coupling, though beyond about 20 eV a real band often breaks up into satellites. Levels that DFT puts deeper than 40 eV only keep DFT's energies, and are marked so. A level's make-up is Löwdin's, in the free atoms' orbitals.", "dipole_and_polarisability": "ωB97M-V without its VV10 term, in PySCF, with all electrons in x2c-TZVPPall and diffuse functions. The polarisability is the electronic part alone, from the dipole in small static fields."}, "checks_against_measurements": ["On 1 measured peak cross section of a transition metal's compound, BEB on Hartree–Fock's levels is off by 0.30 Å² (2.0%), but that is too few to judge. BEB on G₀W₀'s levels is off by 9.7%.", "The rates, and the cross sections away from the peak, aren't checked.", "On 23 measured first photoelectron bands of transition metals' compounds (mostly closed shells), G₀W₀ is off by a mean of 0.25 eV (2.6%) and at most 0.7 eV, which passes the limit of 5% that was set beforehand. Their deeper levels aren't checked.", "On 16 measured polarisabilities (of hydrides, halides, three metallocenes and OsO4), ωB97M-V is off by a mean of 0.31 Å³ (3.6%), which passes the limit of 6% that was set beforehand, as do its trends. It had no case like this one, so this counts as unchecked."], "vertical_ionisation_energy_eV": {"ωB97M-V": 10.34, "PBE0-D3(BJ)": 9.85, "r²SCAN-D4": 9.46, "B2GP-PLYP-D3(BJ)": 10.38}, "Hartree–Fock_orbitals_[binding_eV,kinetic_eV,electrons]": [[11.7, 33.1, 4, "moved to the ionisation energy"], [12.4, 54.6, 2], [12.8, 45.2, 6], [13.2, 47.5, 4], [13.4, 30.4, 2], [16.9, 39.8, 6], [17.3, 35.7, 2], [17.5, 45.0, 10], [25.0, 44.3, 6], [28.4, 15.7, 2], [36.2, 72.6, 6], [53.4, 66.0, 6], [83.7, 37.7, 2], [307.2, 436.0, 6], [559.5, 794.4, 6]], "BEB_cross_section_Å²": {"12 eV": 0.403, "15 eV": 1.96, "20 eV": 5.55, "30 eV": 11.5, "50 eV": 17.0, "70 eV": 18.5, "100 eV": 18.5, "200 eV": 15.3, "500 eV": 9.25, "1000 eV": 5.68}, "its_peak": {"eV": 84, "Å²": 18.7}, "BEB_rate_coefficient_for_Maxwellian_electrons_m³_per_s": {"kT = 2 eV": {"value": 2.9e-16, "with_the_methods'_highest_and_lowest_ionisation_energies": [2.9e-16, 4.3e-16]}, "kT = 3 eV": {"value": 2.7e-15, "with_the_methods'_highest_and_lowest_ionisation_energies": [2.7e-15, 3.4e-15]}, "kT = 5 eV": {"value": 2e-14, "with_the_methods'_highest_and_lowest_ionisation_energies": [2e-14, 2.3e-14]}, "kT = 10 eV": {"value": 1.1e-13, "with_the_methods'_highest_and_lowest_ionisation_energies": [1.1e-13, 1.2e-13]}}, "on_G₀W₀'s_levels": {"G₀W₀_levels_[binding_eV,kinetic_eV,electrons,make-up]": [[10.5, 39.6, 4, "57% Cl 3p, 33% O 2p"], [10.9, 58.7, 2, "74% O 2p"], [11.4, 47.5, 6, "50% O 2p"], [11.8, 49.3, 4, "39% O 2p"], [12.1, 33.5, 2, "74% Cl 3p"], [15.5, 38.5, 6, "43% C 2p, 30% O 2p"], [15.8, 34.1, 2, "46% C 2p, 27% O 2p"], [15.8, 45.1, 8, "38% O 2p, 34% C 2p"], [16.0, 47.9, 2, "46% O 2p, 30% C 2p"], [22.2, 46.7, 6, "36% C 2s, 31% H 1s"], [23.3, 15.9, 2, "91% Cl 3s"], [30.5, 72.6, 6, "65% O 2s"], [45.5, 64.8, 6, "97% Ti 3p", "DFT's"], [70.7, 37.0, 2, "97% Ti 3s", "DFT's"], [281.1, 435.6, 6, "99% C 1s", "DFT's"], [523.2, 793.8, 6, "100% O 1s", "DFT's"]], "BEB_cross_section_Å²": {"12 eV": 0.538, "15 eV": 2.74, "20 eV": 7.26, "30 eV": 14.0, "50 eV": 19.8, "70 eV": 21.4, "100 eV": 21.2, "200 eV": 17.3, "500 eV": 10.4, "1000 eV": 6.38}, "its_peak": {"eV": 80, "Å²": 21.5}, "BEB_rate_coefficient_for_Maxwellian_electrons_m³_per_s": {"kT = 2 eV": 4e-16, "kT = 3 eV": 3.7e-15, "kT = 5 eV": 2.6e-14, "kT = 10 eV": 1.4e-13}, "agreement": "Its first level, at 10.54 eV, is 2% above ωB97M-V's vertical ionisation energy without its spin–orbit shift. Its peak is 15% above that on Hartree–Fock's levels, and its rate at kT = 3 eV is 35% above theirs."}, "in_ωB97M-V": {"dipole_moment_D": 4.0, "mean_polarisability_Å³": 15.8}, "atoms_in_ωB97X-D3(BJ)_Å": "Ti 0.000 0.000 0.000; Cl 1.487 1.447 -0.847; C -2.662 0.091 -1.400; O -1.318 -0.251 -1.156; H -2.719 0.799 -2.243; H -3.115 0.559 -0.509; H -3.234 -0.815 -1.659; C 0.901 -2.863 -0.178; O 0.785 -1.554 0.326; H 1.912 -3.015 -0.590; H 0.160 -3.044 -0.975; H 0.737 -3.590 0.635; C -0.622 0.430 2.907; O -0.670 0.632 1.514; H -0.114 1.281 3.388; H -0.074 -0.497 3.149; H -1.646 0.355 3.307", "run_times": ["ωB97X-D3(BJ) relaxations of a neutral species, with its vibrations, and its single points in four functionals and with spin–orbit coupling, and its ions at that structure, its Hartree–Fock orbitals and its dipole in small fields, in PySCF (17 atoms): 1,173 s on 8 vCPUs (AMD EPYC).", "ωB97X-D3(BJ) single points of a neutral and its cation, with the neutral's Hartree–Fock orbitals and G0W0 levels, in PySCF (17 atoms): 226 s on 8 vCPUs (Intel Xeon)."]}